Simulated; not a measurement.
{"formula": "BaZn2In2", "space_group": "I4/mmm", "property": "Bader charges", "method": {"name": "r²SCAN, with Bader's analysis of the density", "program": "our DFT code", "known_error": "In our tests on over 100 crystals, our DFT code's and VASP's mean charges of an element differed by 0.01 e in the median, and by about 0.3 e at most, in perchlorates, where our DFT code's match a calculation with all the electrons."}, "notes": ["A Bader charge is not an oxidation state: in a salt it's usually smaller, and in an alloy it also counts how the atoms share the space.", "Our own script averages the atoms' charges, and gives any maximum of the density on a bond between two like atoms of a non-metal or metalloid to those atoms.", "Electrons between the atoms, as in an electride, count as an atom's unless the density has a maximum there."], "values": {"mean_charges_e": {"Ba": 1.22, "Zn": -0.38, "In": -0.23}, "mean_basin_volumes_Å3": {"Ba": 27.7, "Zn": 21.9, "In": 27.3}}, "structure": {"cell": {"a": 4.634, "c": 11.739}, "sites": [["Ba", "2a", 0, 0, 0], ["Zn", "4e", 0, 0, 0.3909], ["In", "4d", 0, 0.5, 0.25]], "relaxed_in": "r²SCAN", "starting_structure": "a calculated one from the Open Quantum Materials Database"}, "ground_state": {"method": "r²SCAN", "program": "our DFT code", "energy_above_hull_meV_per_atom": 35, "magnetic_order": "none"}, "run_times": {"this_property": ["Our DFT code, r²SCAN single point with Bader charges (5 atoms, 864 k-points): 15 s on 4 vCPUs (AMD EPYC)."]}}